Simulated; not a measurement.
{"series": "The ions of CoCl(CO)ₙ, in the gas", "what_changes": "the number of CO ligands, n", "about": "These values are gathered from the members' own records, and the series may have further members that aren't given here. A pair of members is compared in the methods that have both. The methods disagree on it if two put it in opposite orders, each by more than any stated margin, and it's otherwise too close to tell if one is within that margin. Signs are counted likewise. A percentage is null where the mean size is within the margin. Agreement between methods doesn't show that they're right.", "quantities": [{"quantity": "the vertical ionisation energy, in eV", "methods_and_checks": ["Single points in PySCF, in a triple-zeta basis with diffuse functions (quadruple zeta for CCSD(T)), on ωB97X-D3(BJ) structures, with a shared spin–orbit shift and, unless the value is vertical, zero-point energy. A member may never have been made. The check that follows covers only the members that are marked as within it. On 24 measured vertical ionisation energies of transition metals' compounds (d⁰ and d¹⁰ halides and oxides, metallocenes and two carbonyls), ωB97M-V is off by a mean of 0.22 eV (2.3%), which passes the limit of 5% that was set beforehand, as do its trends."], "members": [{"member": "CoCl", "note": "The lowest state of CoCl⁺ at the neutral's structure differs from the neutral's by more than one electron's orbital, so a spectrum's first strong band may be another's. In the reference determinant of CCSD(T), CoCl is a mixture of spins (⟨S²⟩ is 2.62, against 2.00 for a pure triplet), which makes CCSD(T) and B2GP-PLYP-D3(BJ) less sure. Its own record has more doubts.", "ωB97M-V": 8.77, "PBE0-D3(BJ)": 8.61, "r²SCAN-D4": 8.72, "B2GP-PLYP-D3(BJ)": 8.27, "CCSD(T)": 8.57}, {"member": "CoCl(CO)", "ωB97M-V": 9.24, "PBE0-D3(BJ)": 9.22, "r²SCAN-D4": 9.35, "B2GP-PLYP-D3(BJ)": 9.76, "CCSD(T)": 9.31}, {"member": "CoCl(CO)2", "ωB97M-V": 8.96, "PBE0-D3(BJ)": 9.02, "r²SCAN-D4": 9.21, "B2GP-PLYP-D3(BJ)": 9.44, "CCSD(T)": 9.03}, {"member": "CoCl(CO)3", "note": "The methods disagree on the spin of CoCl(CO)3: the singlet is lower in B2GP-PLYP-D3(BJ), by up to 0.07 eV. The relaxed CoCl(CO)3 is taken as the triplet in every method.", "ωB97M-V": 8.83, "PBE0-D3(BJ)": 8.9, "r²SCAN-D4": 9.14, "B2GP-PLYP-D3(BJ)": 9.49, "CCSD(T)": 8.94}], "agreement": {"margin": 0.05, "all methods": {"on_each_member's_sign": {"agree": 4, "disagree": 0}, "on_each_pair's_order": {"agree": 5, "disagree": 0, "too_close_to_tell": 1}}, "PBE0-D3(BJ) against ωB97M-V": {"on_each_member's_sign": {"agree": 4, "disagree": 0}, "on_each_pair's_order": {"agree": 6, "disagree": 0}, "mean_difference": -0.0125, "mean_absolute_difference_as_percent_of_the_mean_size": 0.9, "mean_absolute_difference_in_changes_between_members_as_percent_of_their_mean_size": 50.0}, "r²SCAN-D4 against ωB97M-V": {"on_each_member's_sign": {"agree": 4, "disagree": 0}, "on_each_pair's_order": {"agree": 6, "disagree": 0}, "mean_difference": 0.155, "mean_absolute_difference_as_percent_of_the_mean_size": 2.0, "mean_absolute_difference_in_changes_between_members_as_percent_of_their_mean_size": 79.2}, "B2GP-PLYP-D3(BJ) against ωB97M-V": {"on_each_member's_sign": {"agree": 4, "disagree": 0}, "on_each_pair's_order": {"agree": 5, "disagree": 0, "too_close_to_tell": 1}, "mean_difference": 0.29, "mean_absolute_difference_as_percent_of_the_mean_size": 6.0, "mean_absolute_difference_in_changes_between_members_as_percent_of_their_mean_size": 228.6}, "CCSD(T) against ωB97M-V": {"on_each_member's_sign": {"agree": 4, "disagree": 0}, "on_each_pair's_order": {"agree": 6, "disagree": 0}, "mean_difference": 0.0125, "mean_absolute_difference_as_percent_of_the_mean_size": 1.3, "mean_absolute_difference_in_changes_between_members_as_percent_of_their_mean_size": 60.4}}}, {"quantity": "the adiabatic ionisation energy, in eV", "methods_and_checks": ["Single points in PySCF, in a triple-zeta basis with diffuse functions (quadruple zeta for CCSD(T)), on ωB97X-D3(BJ) structures, with a shared spin–orbit shift and, unless the value is vertical, zero-point energy. A member may never have been made. Each ion has the lowest form that any start reached. Other isomers weren't searched for, and may lie lower. The check that follows covers only the members that are marked as within it. On 23 measured adiabatic ionisation energies of transition metals' compounds (small oxides, carbonyls, Cp compounds and three monofluorides), ωB97M-V is off by a mean of 0.22 eV (2.9%), which passes the limit of 5% that was set beforehand, as do its trends."], "members": [{"member": "CoCl", "note": "In the reference determinant of CCSD(T), CoCl is a mixture of spins (⟨S²⟩ is 2.62, against 2.00 for a pure triplet), which makes CCSD(T) and B2GP-PLYP-D3(BJ) less sure. In B2GP-PLYP-D3(BJ), CoCl slid away from the electronic state that it started in.", "ωB97M-V": 8.75, "PBE0-D3(BJ)": 8.59, "r²SCAN-D4": 8.7, "B2GP-PLYP-D3(BJ)": 8.26, "CCSD(T)": 8.55}, {"member": "CoCl(CO)", "ωB97M-V": 8.76, "PBE0-D3(BJ)": 8.86, "r²SCAN-D4": 9.2, "B2GP-PLYP-D3(BJ)": 9.27, "CCSD(T)": 8.89}, {"member": "CoCl(CO)2", "note": "CCSD(T) is unsure, since its triples move it by 0.60 eV for this value.", "ωB97M-V": 8.45, "PBE0-D3(BJ)": 8.63, "r²SCAN-D4": 9.08, "B2GP-PLYP-D3(BJ)": 8.99, "CCSD(T)": 8.66}, {"member": "CoCl(CO)3", "note": "The methods disagree on the spin of CoCl(CO)3: the singlet is lower in B2GP-PLYP-D3(BJ), by up to 0.07 eV. The relaxed CoCl(CO)3 is taken as the triplet in every method. The methods disagree on the spin of CoCl(CO)3⁺: the doublet is lower in r²SCAN-D4, by up to 0.23 eV. The relaxed CoCl(CO)3⁺ is taken as the quartet in every method. Its own record has more doubts.", "ωB97M-V": 8.23, "PBE0-D3(BJ)": 8.46, "r²SCAN-D4": 8.98, "B2GP-PLYP-D3(BJ)": 8.97, "CCSD(T)": 8.55}], "agreement": {"margin": 0.05, "all methods": {"on_each_member's_sign": {"agree": 4, "disagree": 0}, "on_each_pair's_order": {"agree": 2, "disagree": 2, "too_close_to_tell": 2}}, "PBE0-D3(BJ) against ωB97M-V": {"on_each_member's_sign": {"agree": 4, "disagree": 0}, "on_each_pair's_order": {"agree": 4, "disagree": 0, "too_close_to_tell": 2}, "mean_difference": 0.0875, "mean_absolute_difference_as_percent_of_the_mean_size": 2.0, "mean_absolute_difference_in_changes_between_members_as_percent_of_their_mean_size": 66.1}, "r²SCAN-D4 against ωB97M-V": {"on_each_member's_sign": {"agree": 4, "disagree": 0}, "on_each_pair's_order": {"agree": 3, "disagree": 2, "too_close_to_tell": 1}, "mean_difference": 0.442, "mean_absolute_difference_as_percent_of_the_mean_size": 5.5, "mean_absolute_difference_in_changes_between_members_as_percent_of_their_mean_size": 137.0}, "B2GP-PLYP-D3(BJ) against ωB97M-V": {"on_each_member's_sign": {"agree": 4, "disagree": 0}, "on_each_pair's_order": {"agree": 2, "disagree": 2, "too_close_to_tell": 2}, "mean_difference": 0.325, "mean_absolute_difference_as_percent_of_the_mean_size": 6.7, "mean_absolute_difference_in_changes_between_members_as_percent_of_their_mean_size": 196.8}, "CCSD(T) against ωB97M-V": {"on_each_member's_sign": {"agree": 4, "disagree": 0}, "on_each_pair's_order": {"agree": 3, "disagree": 1, "too_close_to_tell": 2}, "mean_difference": 0.115, "mean_absolute_difference_as_percent_of_the_mean_size": 2.5, "mean_absolute_difference_in_changes_between_members_as_percent_of_their_mean_size": 86.8}}}, {"quantity": "the adiabatic electron affinity, in eV", "methods_and_checks": ["Single points in PySCF, in a triple-zeta basis with diffuse functions (quadruple zeta for CCSD(T)), on ωB97X-D3(BJ) structures, with a shared spin–orbit shift and, unless the value is vertical, zero-point energy. A member may never have been made. Each ion has the lowest form that any start reached. Other isomers weren't searched for, and may lie lower. The check that follows covers only the members that are marked as within it. On 36 measured adiabatic electron affinities of transition metals' compounds (mostly oxides and carbonyls, with only two halides), ωB97M-V is off by a mean of 0.20 eV (9.8%), which passes the limit of 12% that was set beforehand, as do its trends."], "members": [{"member": "CoCl", "note": "In the reference determinant of CCSD(T), CoCl is a mixture of spins (⟨S²⟩ is 2.62, against 2.00 for a pure triplet), which makes CCSD(T) and B2GP-PLYP-D3(BJ) less sure. In B2GP-PLYP-D3(BJ), CoCl slid away from the electronic state that it started in.", "ωB97M-V": 1.36, "PBE0-D3(BJ)": 1.46, "r²SCAN-D4": 1.57, "B2GP-PLYP-D3(BJ)": 1.7, "CCSD(T)": 1.58}, {"member": "CoCl(CO)", "note": "ωB97M-V is 0.36 eV from CCSD(T) for this value, so the main value is unsure. In ωB97M-V, CoCl(CO)⁻ is a mixture of spins (⟨S²⟩ is 0.95, against 0.75 for a pure doublet), and no energy is corrected for that.", "ωB97M-V": 1.63, "PBE0-D3(BJ)": 1.65, "r²SCAN-D4": 1.99, "B2GP-PLYP-D3(BJ)": 1.21, "CCSD(T)": 1.99}, {"member": "CoCl(CO)2", "note": "ωB97M-V is 0.51 eV from CCSD(T) for this value, so the main value is unsure. In ωB97M-V, CoCl(CO)2⁻ is a mixture of spins (⟨S²⟩ is 1.03, against 0.75 for a pure doublet), and no energy is corrected for that.", "ωB97M-V": 1.54, "PBE0-D3(BJ)": 1.76, "r²SCAN-D4": 2.21, "B2GP-PLYP-D3(BJ)": 1.46, "CCSD(T)": 2.05}, {"member": "CoCl(CO)3", "note": "The methods disagree on the spin of CoCl(CO)3: the singlet is lower in B2GP-PLYP-D3(BJ), by up to 0.07 eV. The relaxed CoCl(CO)3 is taken as the triplet in every method. ωB97M-V is 0.46 eV from CCSD(T) for this value, so the main value is unsure. Its own record has more doubts.", "ωB97M-V": 1.68, "PBE0-D3(BJ)": 1.93, "r²SCAN-D4": 2.41, "B2GP-PLYP-D3(BJ)": 1.56, "CCSD(T)": 2.13}], "agreement": {"margin": 0.05, "all methods": {"on_each_member's_sign": {"agree": 4, "disagree": 0}, "on_each_pair's_order": {"agree": 1, "disagree": 4, "too_close_to_tell": 1}}, "PBE0-D3(BJ) against ωB97M-V": {"on_each_member's_sign": {"agree": 4, "disagree": 0}, "on_each_pair's_order": {"agree": 4, "disagree": 1, "too_close_to_tell": 1}, "mean_difference": 0.147, "mean_absolute_difference_as_percent_of_the_mean_size": 9.5, "mean_absolute_difference_in_changes_between_members_as_percent_of_their_mean_size": 77.1}, "r²SCAN-D4 against ωB97M-V": {"on_each_member's_sign": {"agree": 4, "disagree": 0}, "on_each_pair's_order": {"agree": 4, "disagree": 1, "too_close_to_tell": 1}, "mean_difference": 0.493, "mean_absolute_difference_as_percent_of_the_mean_size": 31.7, "mean_absolute_difference_in_changes_between_members_as_percent_of_their_mean_size": 178.1}, "B2GP-PLYP-D3(BJ) against ωB97M-V": {"on_each_member's_sign": {"agree": 4, "disagree": 0}, "on_each_pair's_order": {"agree": 1, "disagree": 4, "too_close_to_tell": 1}, "mean_difference": -0.07, "mean_absolute_difference_as_percent_of_the_mean_size": 15.5, "mean_absolute_difference_in_changes_between_members_as_percent_of_their_mean_size": 221.0}, "CCSD(T) against ωB97M-V": {"on_each_member's_sign": {"agree": 4, "disagree": 0}, "on_each_pair's_order": {"agree": 4, "disagree": 1, "too_close_to_tell": 1}, "mean_difference": 0.385, "mean_absolute_difference_as_percent_of_the_mean_size": 24.8, "mean_absolute_difference_in_changes_between_members_as_percent_of_their_mean_size": 91.4}}}, {"quantity": "the peak of the total cross section for ionisation by electrons, in Å²", "methods_and_checks": ["The binary-encounter-Bethe (BEB) model, on PySCF's Hartree–Fock orbitals with its threshold moved to DFT's ionisation energy, or on G₀W₀'s levels from ωB97X-D3(BJ). Both have core potentials beyond Ne. On 1 measured peak cross section of a transition metal's compound, BEB on Hartree–Fock's levels is off by 0.30 Å² (2.0%), but that is too few to judge."], "members": [{"member": "CoCl", "note": "Hartree–Fock settled in another electronic state than DFT's, so the sum on its levels is rougher than usual. In the reference determinant of CCSD(T), CoCl is a mixture of spins (⟨S²⟩ is 2.62, against 2.00 for a pure triplet), which makes CCSD(T) and B2GP-PLYP-D3(BJ) less sure. Its own record has more doubts.", "BEB on Hartree–Fock's levels": 6.58, "BEB on G₀W₀'s levels": 7.6}, {"member": "CoCl(CO)", "BEB on Hartree–Fock's levels": 8.76, "BEB on G₀W₀'s levels": 9.98}, {"member": "CoCl(CO)2", "BEB on Hartree–Fock's levels": 10.9, "BEB on G₀W₀'s levels": 12.8}, {"member": "CoCl(CO)3", "note": "The methods disagree on the spin of CoCl(CO)3: the singlet is lower in B2GP-PLYP-D3(BJ), by up to 0.07 eV. The relaxed CoCl(CO)3 is taken as the triplet in every method.", "BEB on Hartree–Fock's levels": 12.8, "BEB on G₀W₀'s levels": 15.4}], "agreement": {"BEB on G₀W₀'s levels against BEB on Hartree–Fock's levels": {"on_each_member's_sign": {"agree": 4, "disagree": 0}, "on_each_pair's_order": {"agree": 6, "disagree": 0}, "mean_difference": 1.69, "mean_absolute_difference_as_percent_of_the_mean_size": 17.3, "mean_absolute_difference_in_changes_between_members_as_percent_of_their_mean_size": 26.1}}}, {"quantity": "the mean static electronic polarisability, in Å³", "methods_and_checks": ["ωB97M-V without its VV10 term, in PySCF, with all electrons in x2c-TZVPPall and diffuse functions. The polarisability is the electronic part alone, from the dipole in small static fields. The check that follows covers only the members that are marked as within it. On 16 measured polarisabilities (of hydrides, halides, three metallocenes and OsO4), ωB97M-V is off by a mean of 0.31 Å³ (3.6%), which passes the limit of 6% that was set beforehand, as do its trends."], "members": [{"member": "CoCl", "note": "In the reference determinant of CCSD(T), CoCl is a mixture of spins (⟨S²⟩ is 2.62, against 2.00 for a pure triplet), which makes CCSD(T) and B2GP-PLYP-D3(BJ) less sure. In B2GP-PLYP-D3(BJ), CoCl slid away from the electronic state that it started in.", "ωB97M-V": 7.02}, {"member": "CoCl(CO)", "ωB97M-V": 8.82}, {"member": "CoCl(CO)2", "ωB97M-V": 10.8}, {"member": "CoCl(CO)3", "note": "The methods disagree on the spin of CoCl(CO)3: the singlet is lower in B2GP-PLYP-D3(BJ), by up to 0.07 eV. The relaxed CoCl(CO)3 is taken as the triplet in every method.", "ωB97M-V": 12.9}]}]}